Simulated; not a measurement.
{"formula": "BaMg2Bi2", "space_group": "P-3m1", "property": "point defect", "of": {"defect": "La on Ba's site"}, "method": {"name": "r²SCAN+rVV10 supercell at one k-point, searched from several starting structures in PBEsol, corrected for its size, and set against HSE06's band edges", "program": "VASP 6.6.1, with our DFT code for the band edges and the permittivity, and pydefect 0.10.1 for the correction", "known_error": "Twenty donors' levels were 0.15 eV from measured ones on average, but the seven deeper than 0.1 eV were 0.4 off and the worst 1.4; formation energies were 0.5 eV off for Schottky and Frenkel pairs, nearly all in halides, and a like calculation of neutral oxygen vacancies was 0.8 eV off."}, "notes": ["Charges from +1 to −1 were calculated, in a supercell of 50 atoms whose images lie 11.8 Å apart. There, at one mean-value k-point, away from Γ, VASP relaxed eight defect structures with PBEsol, and then, with r²SCAN+rVV10, the best at each charge that the defect held. A relaxation stops, often at its first step in the second functional, once it is predicted to gain under 4 meV more in the first or 8 meV in the second, and that gain is counted. One that runs out of steps may have up to 50 meV left. The size correction (after Kumagai and Oba) uses a static permittivity of 15.5 to 17.2 by axis.", "Only the nearest neighbours are listed, so longer bonds may be left out.", "The remaining notes are on the crystal's structure and ground state.", "The ground state's two gaps alone don't show whether spin–orbit coupling has inverted the bands.", "Without spin–orbit coupling, the gap in r²SCAN+rVV10 of a compound of Pb, Bi or Po can be far wider than the real one, as it is in PbTe and Bi₂Te₃.", "With spin–orbit coupling a gap in r²SCAN+rVV10 is usually too narrow, unless the bands are inverted, so it needn't be nearer the real one than the gap without."], "caution": "Some of these results are doubtful; see the notes after them.", "structure": {"cell": {"a": 4.864, "c": 8.247}, "sites": [["Ba", "1a", 0, 0, 0], ["Mg", "2d", "1/3", "2/3", 0.3778], ["Bi", "2d", "1/3", "2/3", 0.7357]], "relaxed_in": "r²SCAN+rVV10", "starting_structure": "a measured one from the Crystallography Open Database"}, "values": {"host_band_gap_eV": 1.12, "stable_charges": [1, 0], "transition_levels": [{"charges": "+1/0", "above_valence_band_eV": 1.12, "below_conduction_band_eV": 0.0, "kind": "shallow donor"}], "formation_energy_with_fermi_level_at_valence_band_top_eV": {"+1": -0.7, "0": 0.41}, "formation_energy_with_fermi_level_in_mid_gap_eV": -0.14, "growth_for_these_energies": {"favours_the_defect": "most", "chemical_potentials_from_elements_at_0_K_eV": {"La": -1.8, "Ba": -2.34}, "in_equilibrium_with": ["elemental Mg", "solid LaBi from the Materials Project", "solid LaMg₃Bi₃ (structure by analogy)"]}}, "ground_state": {"method": "r²SCAN+rVV10", "program": "our DFT code", "energy_above_hull_meV_per_atom": 0, "magnetic_order": "none"}, "notes_on_the_results": {"notes": ["Aligned by the mean electrostatic potential, HSE06's valence-band top lies 0.15 eV below r²SCAN+rVV10's, and its conduction-band bottom level with r²SCAN+rVV10's, whose gap is 0.97 eV with the supercell's settings. These values leave out spin–orbit coupling, which narrows the ground state's gap by 0.59 eV. Unless it is said below, a deep level stays put while those edges move, so its depth changes by that edge's shift.", "The level (+1/0) is shallow: no deeper state of its electron was found by a search that began in PBEsol, and a hydrogen-like model with a calculated band mass of 0.1 free-electron masses binds it by under 0.01 eV.", "At a charge of +1, it has 6 Bi at 3.42 Å and 6 Mg at 4.19 Å, where Ba had 6 Bi at 3.56 Å and 6 Mg at 4.19 Å.", "Where La has a partly filled d or f shell, its levels are less sure, since r²SCAN misplaces such a shell. At a charge of −1 the extra electrons spread widely from each of the search's usual starting structures that settled in PBEsol, whose conduction band lies too low. So four distorted starting structures were relaxed again at a k-point where that band lies 0.18 eV higher. None gave a settled structure with those electrons localised in the gap. A DX centre isn't ruled out.", "With the Fermi level less than 0.70 eV above the valence-band top its energy is below zero, so it would form until it had pushed the Fermi level back."]}, "run_times": {"this_property": ["Our DFT code, r²SCAN single point, 2 runs (5 atoms): 4 s (75 k-points) and 6 s (288 k-points) on 4 vCPUs (AMD EPYC).", "Our DFT code, r²SCAN single point with band energies, 4 runs (5 atoms): from 5 s (75 k-points, bands at 12 k-points) to 8 s (75 k-points, bands at 68 k-points) on 4 vCPUs (AMD EPYC), summing to 26 s.", "Our DFT code, HSE06 single point with band energies (5 atoms, 144 k-points, bands at 2 k-points): 38 s on 16 vCPUs (AMD EPYC).", "Our DFT code, r²SCAN DFPT Γ-point phonons, permittivity and Born charges with their ground state (5 atoms, 196 k-points, 847-point k-mesh for the density and further k-points of its own for the field's response): 57 s on 16 vCPUs (AMD EPYC).", "pydefect, finite-size charge corrections, 7 runs: 2 s each on 4 vCPUs, summing to 14 s.", "Its runs, timed or not, include those on the perfect crystal, and any on an element, but not those behind its hull of competing phases."]}}